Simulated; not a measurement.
{"formula": "KEuP4O12", "space_group": "P2_1", "property": "refractive index and optical absorption", "method": {"name": "r²SCAN by independent particles, moved to HSE06's gap, without excitons, local fields, phonons or spin–orbit coupling", "program": "dft", "known_error": "We have no test on magnets, and in our tests on 54 other crystals with direct gaps over 1.2 eV, it missed the refractive index measured below the gap by 3% on average."}, "notes": ["Spin–orbit coupling, which is left out, splits a partly filled f shell, and may change the gap and this spectrum markedly.", "The onsets share the error of HSE06's gap. We have no test on trivalent europium, whose empty 4f level may set the gap, and in our tests on three chalcogenides of divalent europium, whose gaps start from 4f levels, HSE06 was 1 to 1.5 eV narrower than the measured gap.", "The remaining notes are on the crystal's structure and ground state.", "r²SCAN puts Eu's filled 4f levels too high, which narrows the gap of a compound of divalent Eu or closes it, and its volume can be 5% too small. It also binds trivalent Eu too weakly, by about 0.6 eV for each Eu atom beyond its usual error, in our test against measurement.", "Beside the open 4f shell of trivalent Ce, Eu or Yb, the gap in r²SCAN usually opens at the 4f levels, and was 4 to 8 times too narrow in our tests on five oxides.", "r²SCAN can choose the wrong magnetic order, or give one to a crystal that really has none."], "caution": "Some of these results are doubtful; see the notes after them.", "values": {"refractive_index_at_long_wavelengths": 1.59, "electronic_permittivity": 2.53, "refractive_index_at_589_nm": 1.61, "refractive_index_at_589_nm_by_polarisation": {"at 28° from a": 1.6, "along b": 1.61, "at 26° from c": 1.62}, "birefringence_at_long_wavelengths": 0.015, "birefringence_at_589_nm": 0.02, "abbe_number": 29, "onset_of_direct_absorption_at_1_per_μm_eV": 3.38, "onset_above_band_gap_eV": 0.01, "onset_of_direct_absorption_at_10_per_μm_eV": 3.44, "direct_absorption_at_589_nm_per_μm": 0, "efficiency_of_an_ideal_solar_cell_0.5_μm_thick_by_direct_absorption_percent": 1.8}, "structure": {"cell": {"a": 7.264, "b": 8.415, "c": 7.948, "beta": 91.8}, "sites": [["K", "2a", 0.231, 0.0087, 0.2799], ["Eu", "2a", 0.2645, 0.6928, 0.7556], ["P", "2a", 0.0646, 0.0701, 0.9031], ["P", "2a", 0.1185, 0.441, 0.3988], ["P", "2a", 0.3999, 0.2737, 0.8991], ["P", "2a", 0.5003, 0.0437, 0.6202], ["O", "2a", 0.0313, 0.2867, 0.3525], ["O", "2a", 0.0401, 0.5787, 0.2768], ["O", "2a", 0.0699, 0.6, 0.9626], ["O", "2a", 0.1104, 0.4985, 0.5753], ["O", "2a", 0.1821, 0.9268, 0.9274], ["O", "2a", 0.1876, 0.226, 0.8813], ["O", "2a", 0.3312, 0.9433, 0.613], ["O", "2a", 0.3275, 0.4302, 0.3441], ["O", "2a", 0.4168, 0.434, 0.8232], ["O", "2a", 0.4678, 0.2453, 0.0755], ["O", "2a", 0.468, 0.6457, 0.5297], ["O", "2a", 0.491, 0.6479, 0.2127]], "relaxed_in": "r²SCAN", "starting_structure": "a calculated one from the Materials Project"}, "ground_state": {"method": "r²SCAN", "program": "dft", "energy_above_hull_meV_per_atom": 0, "magnetic_order": "ferromagnetic", "kind_of_order_is_decided_in_this_method": false}, "notes_on_the_results": {"notes": ["Every transition is moved up by 2.70 eV, which makes the least direct gap 3.38 eV, as in HSE06. That is also its band gap, to within 0.02 eV.", "The transition across r²SCAN's least direct gap, at Γ, is weak: its Kane energy 2|p|²/m is 0.01 eV, as a mean over polarisations. No transition at that point up to 3.0 eV higher has a mean Kane energy of 1 eV. But absorption is strong just above that gap, so the transition across the least direct gap doesn't describe the edge.", "Up to 10 eV, the mean ε₂, smoothed by 0.1 eV, has peaks of 0.74 at 3.5 eV and 0.45 at 9.7 eV.", "The shift exceeds the gap that it corrects, so the strength of the absorption near the edge is uncertain. Where that absorption is strong, the index is uncertain too, even at long wavelengths. In a magnet one shift for all transitions is crude, and those within an ion's own shell, which colour many such crystals, are missing. r²SCAN misplaces the f levels of Eu, so the transitions from or to them are unreliable.", "The remaining notes are on the crystal's structure and ground state.", "Its Eu has a moment of about 6 μB, which marks it as trivalent, or nearly so. The real trivalent ion has no moment in its ground state, since its orbital moment, which is left out here, cancels its spin. r²SCAN also puts its one empty majority-spin 4f level at or just above the Fermi level, which closes any real gap or makes it far too narrow.", "The magnetic order is undecided, since the lowest states are too close to rank with confidence."]}, "run_times": {"this_property": ["HSE06 single point with band energies (36 atoms, 16 k-points, bands at 4 k-points, spin-polarised): 2.3 min on 16 vCPUs (AMD EPYC).", "r²SCAN single point with independent-particle optics (36 atoms, 96 k-points, 48-point k-mesh for the optics, 253 bands, k·p interpolation between the k-points, spin-polarised): 2.9 min on 16 vCPUs (AMD EPYC).", "r²SCAN single point with independent-particle optics (36 atoms, 96 k-points, 1 k-point for the optics, 70 empty bands, spin-polarised): 7.3 min on 16 vCPUs (AMD EPYC).", "Together these used 3.3 vCPU-hours."]}}